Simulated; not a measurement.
{"formula": "BaMgS2", "space_group": "Pmmn", "property": "band gap under pressure", "method": {"name": "r²SCAN+rVV10, from cells of slightly less and more volume with the shape and atoms relaxed, at 0 K", "program": "dft", "known_error": "In our tests of r²SCAN on nine mostly stiff crystals without moments, the gap's dE/d ln V was on average 1.0 eV from the measured one and its dE/dP 7 meV per GPa, though a soft crystal's error per GPa can be many times that."}, "notes": ["The remaining notes are on the crystal's structure and ground state.", "The gap in r²SCAN+rVV10 is typically 20 to 30% too narrow, by our tests."], "structure": {"origin_choice": 2, "cell": {"a": 4.22, "b": 5.037, "c": 9.474}, "sites": [["Ba", "2a", 0.25, 0.25, 0.1738], ["Mg", "2a", 0.25, 0.25, 0.5869], ["S", "2a", 0.25, 0.25, 0.8474], ["S", "2b", 0.25, 0.75, 0.5609]], "relaxed_in": "r²SCAN+rVV10", "starting_structure": "a calculated one from the Open Quantum Materials Database"}, "values": {"gap_slope_with_pressure_meV_per_GPa": -24.2, "gap_slope_with_log_volume_eV": 1.31, "least_direct_gap_slope_with_log_volume_eV": 1.31, "hydrostatic_bulk_modulus_GPa": 54.2}, "ground_state": {"method": "r²SCAN+rVV10", "program": "dft", "energy_above_hull_meV_per_atom": 18, "band_gap_eV": 2.63, "magnetic_order": "none"}, "notes_on_the_results": {"notes": ["With 2% less and more volume (steps of 0.02 in ln V), and the shape and atoms relaxed, the pressure changes by +1.13 and −1.04 GPa, which is a bulk modulus of 54.2 GPa. Each 1% of volume changes a by 0.46%, b by 0.25% and c by 0.29%.", "The r²SCAN+rVV10 gap changes by −27 meV when squeezed and by +25 meV when stretched, so dE/d ln V is 1.31 eV and dE/dP is −24.2 meV per GPa.", "The gap stays direct, so the least direct gap has nearly the same slope."]}, "run_times": {"this_property": ["r²SCAN+rVV10 relaxation in a fixed cell, 6 runs (8 atoms, 210 k-points): from 6 s (2 steps) to 10 s (4 steps) on 16 vCPUs (AMD EPYC), summing to 51 s.", "r²SCAN+rVV10 single point with band energies, 3 runs (8 atoms, 48 k-points, bands at 48 k-points): 12 to 13 s each on 4 vCPUs (Intel Xeon), summing to 37 s.", "Together these used 16 vCPU-minutes."]}}